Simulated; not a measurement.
{"formula": "Sn", "space_group": "Fd-3m", "property": "a first look at the mean thermal expansion and, from orthorhombic up, each axis's", "method": {"name": "quasi-harmonic phonons in a learned potential, starting from the crystal as relaxed in r²SCAN", "program": "the learned potential PET-OMAD", "settings": {"potential": "PET-OMAD"}, "run_in": "PET-OMAD", "by_quantity": ["bulk modulus: PET-OMAD, Reuss's bound at 300 K, on a structure that the potential relaxed and DFT didn't", "Grüneisen parameter, linear thermal expansion: PET-OMAD, quasi-harmonic to first order, on a structure that the potential relaxed and DFT didn't, at 300 K", "heat capacity: PET-OMAD, quasi-harmonic to first order, at constant pressure, on a structure that the potential relaxed and DFT didn't, at 300 K", "mean linear thermal expansion: PET-OMAD, quasi-harmonic to first order, on a structure that the potential relaxed and DFT didn't"], "in_general": "The potential, not DFT, relaxes the crystal, whose phonons are calculated with it pulled and pushed. Grüneisen's relation gives the expansion, at the volume of 0 K. A potential's phonons can change erratically with strain. Which axis expands most is often wrong. The potential gives the forces and stresses. Our own scripts relax the crystal and take its compliance and force constants by finite differences, phonopy interpolates those, and the scripts sum over the modes.", "caveats": ["This first-order formula was chosen here over the full quasi-harmonic one because it matched measured expansions better, and this crystal may have been among those compared."]}, "structure": {"origin_choice": 2, "cell": {"a": 6.566}, "sites": [["Sn", "8a", 0.125, 0.125, 0.125]], "relaxed_in": "r²SCAN", "starting_structure": "a measured one from the Crystallography Open Database"}, "values": {"mean_linear_thermal_expansion_at_300_K_by_a_learned_potential_in_10⁻⁶/K": 4.5, "mean_linear_thermal_expansion_from_300_to_1000_K_by_a_learned_potential_in_10⁻⁶/K": 4.8, "mean_Grüneisen_parameter_at_300_K_by_a_learned_potential": 0.45, "thermal_pressure_coefficient_at_300_K_by_a_learned_potential_in_MPa/K": 0.52, "Reuss_bulk_modulus_at_300_K_by_a_learned_potential_in_GPa": "38.2 (and 39.3 at 0 K without vibrations)", "heat_capacity_at_constant_pressure_at_300_K_by_a_learned_potential_in_J/(K·mol_of_atoms)": 24.2, "thermal_expansion_along_a_at_300_K_by_a_learned_potential_in_10⁻⁶/K": 4.5, "thermal_expansion_along_b_at_300_K_by_a_learned_potential_in_10⁻⁶/K": 4.5, "thermal_expansion_along_c_at_300_K_by_a_learned_potential_in_10⁻⁶/K": 4.5}, "notes_on_the_results": {"notes": ["Thermal expansion, quasi-harmonic to first order, in the learned potential PET-OMAD, which learned PBEsol. The potential itself relaxed the crystal, to 34.79 Å³ per atom, and every value here is for that structure, which DFT didn't relax. The phonons are on a dense mesh, with the crystal pulled and pushed a little. It leaves out electrons, spins, defects, melting and other changes of phase, and any anharmonicity beyond the modes' shift with strain.", "At 300 K the mean linear coefficient is 4.5 × 10⁻⁶/K. The mean coefficient is 1.8 at 100 K, 4.0 at 200 K, 4.7 at 400 K, 4.8 at 500 K, 4.9 at 700 K, 4.9 at 1000 K and 4.9 at 1300 K, and averages 4.8 from 300 to 1000 K. The modes and the stiffness are kept as at 0 K, so a real crystal's coefficient usually rises further when hot.", "At 300 K the coefficient is the mean Grüneisen parameter, 0.45, times the heat capacity, 1.15 J/(K cm³), over three times the bulk modulus, 38.6 GPa by Reuss's bound, all at the volume that zero-point motion gives at 0 K. The first two multiply to the thermal pressure coefficient, by which the pressure rises at fixed volume: 0.52 MPa/K.", "The lowest third of the modes, at 37 cm⁻¹ on average, have a Grüneisen parameter of −1.45, and add −4.9 × 10⁻⁶/K to the mean coefficient. For the middle third (129 cm⁻¹) those are 1.35 and 4.5, and for the highest (176 cm⁻¹) 1.54 and 5.0.", "Modes with a negative Grüneisen parameter, which stiffen as the crystal swells, take 5.0 × 10⁻⁶/K from the mean coefficient, which is 53% of what the rest adds. They lie at 36 cm⁻¹ on average.", "Zero-point motion changes the static crystal's volume by +0.29%, and warming to 300 K by a further +0.19%. That takes the bulk modulus from the static crystal's 39.3 GPa to 38.2. The heat capacity at 300 K is 24.2 J/(K·mol of atoms) at constant volume, and 24.2 at constant pressure."]}, "run_times": {"this_calculation": ["The learned potential PET-OMAD, relaxation (2 atoms): 11 s on 4 vCPUs (AMD EPYC).", "The learned potential PET-OMAD, relaxation, and quasi-harmonic phonons in supercells (2-atom unit cell): 34 s on 4 vCPUs (AMD EPYC).", "Together these used 3.0 vCPU-minutes."]}}